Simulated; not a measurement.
{"formula": "SrO2", "space_group": "C2/c", "property": "point defect", "of": {"defect": "Sr vacancy"}, "method": {"name": "HSE06 supercell at one k-point, with the atoms held where r²SCAN left them after a search in PBEsol, and corrected for its size", "program": "VASP 6.6.1, with our DFT code for the band gap and the permittivities, and pydefect 0.10.1 for the correction"}, "notes": ["Charges from +2 to −2 were calculated, in a supercell of 54 atoms whose images lie 9.8 Å apart. There, at one mean-value k-point, away from Γ, VASP relaxed twelve defect structures with PBEsol, and then, with r²SCAN, the best at each charge that the defect held. A relaxation stops, often at its first step in the second functional, once it is predicted to gain under 4 meV more in the first or 8 meV in the second, and that gain is counted. One that runs out of steps may have up to 50 meV left. The size correction (after Kumagai and Oba) uses a static permittivity of 8.0 to 10.1 by axis.", "The remaining notes are on the crystal's structure and ground state.", "The gap in r²SCAN is typically 20 to 30% too narrow, by our tests."], "caution": "Some of these results are doubtful; see the notes after them.", "values": {"stable_charges": null, "transition_levels": null}, "structure": {"cell": {"a": 7.45, "b": 3.738, "c": 7.242, "beta": 119.56}, "sites": [["Sr", "4e", 0, 0.1773, 0.25], ["O", "8f", 0.171, 0.3242, 0.0245]], "relaxed_in": "r²SCAN", "starting_structure": "a calculated one from the Open Quantum Materials Database"}, "ground_state": {"method": "r²SCAN", "program": "our DFT code", "energy_above_hull_meV_per_atom": 0, "magnetic_order": "none"}, "notes_on_the_results": {"notes": ["VASP then ran HSE06 on three of the defect's structures and on the perfect cell, with the atoms held. Those are the states that were stable in r²SCAN or might become so, and the hybrid hasn't tested any other charge. The valence-band top is the perfect cell's highest level, moved by r²SCAN's step from its k-point to the true top, and the gap of 5.2 eV is HSE06's by our DFT code.", "Its levels in HSE06 aren't settled, since not every run finished soundly.", "Counting from the valence-band top, the study from r²SCAN's energies, in the same gap, has (0/−1) at 1.23 eV; (−1/−2) at 1.55 eV.", "These further numbers aren't settled. HSE06 has only a state at a charge of −2, and so no level."], "on_the_method": {"known_error": "This sort of defect wasn't checked systematically, but donors' levels deeper than 0.1 eV were 0.3 eV from measured ones on average, and anion vacancies' 0.5 eV."}}, "run_times": {"this_property": ["Our DFT code, r²SCAN single point (6 atoms, 108 k-points): 5 s on 4 vCPUs (AMD EPYC).", "Our DFT code, HSE06 single point with band energies (6 atoms, 60 k-points, bands at 3 k-points): 16 s on 16 vCPUs (AMD EPYC).", "Our DFT code, r²SCAN single point with band energies (6 atoms, 240 k-points, bands at 4 k-points): 7 s on 4 vCPUs (AMD EPYC).", "Our DFT code, r²SCAN DFPT Γ-point phonons, permittivity and Born charges with their ground state (6 atoms, 108 k-points, further k-points of its own for the field's response): 12 s on 16 vCPUs (AMD EPYC).", "pydefect, finite-size charge corrections, 13 runs: 2 to 4 s each on 4 vCPUs, summing to 29 s.", "Its runs, timed or not, include those on the perfect crystal, and the semilocal search for the defect's structures."]}}